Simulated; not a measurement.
{"step": "Ru(tmm)(CO)3* + O* → Ru(tmm)(CO)2* + CO2*", "abbreviations": {"tmm": "trimethylenemethane, C4H6"}, "face": "Ru(10-11)", "about": "Part of a network of reactions for the thermal atomic layer deposition of Ru on itself. The slab was cut from the crystal at rev-vdW-DF2's lattice (a = 2.711, c = 4.276 Å), and is 6.5 Å thick, with its lowest 50% of atoms held. In rev-vdW-DF2 its surface energy is 10% above that of the lowest face that was tried, (0001). In rev-vdW-DF2's tests of this slab with Cl, CO and an adatom, a finer k-mesh than the energies' moved an energy of adsorption by up to 0.02 eV (1.0%), a wider cell (where the site was the same) by 0.008 eV (0.4%), and more held layers by 0.09 eV (4.8%), where the percentages are of those energies' mean size.", "method": "Plane-wave PAW DFT in our DFT code. rev-vdW-DF2 made the structures and vibrations, from starts that learned potentials proposed, and r²SCAN+rVV10, optB88-vdW and RPBE are single points on those structures. optB88-vdW is close kin to rev-vdW-DF2, so their agreement shows little, and RPBE has no dispersion, so it binds large fragments too weakly. A star marks what is adsorbed. Each fragment is alone in its cell on a clean face, where a film that grows is crowded and rough. Energies are electronic, with no zero-point energy unless they say so. The slab is Ru96, with its lowest 48 atoms held, in a cell of 1.59 nm² by 25 Å, with a dipole correction. Its k-mesh is 2×2 shifted for structures and 2×2 shifted for energies, which are extrapolated from a Gaussian smearing of 0.2 eV. Each energy had a search for lower electronic states. rev-vdW-DF2's also tested for a magnet, and the other methods have spin only where it found one. Wavenumbers are with the slab held still, so by the reduced mass the stretch of a bond to one of its atoms is too low, by up to about half where that atom is much the lighter. Reactants and products are each at their lowest found, and apart, from runs that aren't among those timed here. For a metal complex that any cycle doses, a whole silane, H2, O2, O3 and N2O, that is only among the forms in which it lands from the gas. Atoms count as bonded within 1.22 times the sum of their covalent radii plus 0.1 Å, and hollows of different stacking aren't told apart.", "search": "The learned potential PET-MAD began 18 scans and 40 guesses with the bonds half made, and refined the lowest, which it also tried at 24 other places. Another learned potential climbed from 32 copies of the lowest tops. DFT tried 1 of the lowest paths, and a lower one may exist. Moves between sites and conformers are taken to be faster than the step. One calculator jumped between all these structures, which is the likely cause of any warning on its trajectory's energy.", "known_errors": ["Against 15 barriers of small molecules on Ru, Rh, Ir and NiAl, derived from measurements (three are those of functionals that match molecular beams, one of them RPBE), the mean absolute error was 0.41 eV (46% of the mean size) in rev-vdW-DF2, 0.50 (55%) in r²SCAN+rVV10, 0.35 (39%) in optB88-vdW and 0.16 (18%) in RPBE. On average rev-vdW-DF2 put the 7 from the gas 0.56 eV (77%) too low, the 5 splittings on the surface 0.29 eV (31%) too low and the 3 recombinations 0.28 eV (22%) too high. In rev-vdW-DF2, 29 differences between them of over 0.2 eV (0.87 on average) were 58% off, and 86% had the right sign. So rev-vdW-DF2 missed our pass mark (0.2 eV and 25%, with differences under 50% off and 85% right in sign). RPBE met it. Trends between faces are barely tested. No measured case had a halogen, a precursor or a large ligand, or was on Mo or a silicide.", "In all 26 whole reactions that were checked against tabulated enthalpies (of metal halides, carbonyls and RuO₄), all four methods put the way from the gaseous precursor to the film too far uphill, by a mean 1.6 to 1.9 eV a molecule (47% to 57% of the mean size). Their spread doesn't show this error, and how it's shared among the steps is unknown.", "A random 162 steps were searched again on PET-MAD alone, about three times as hard and from another seed. In rev-vdW-DF2 its top was over 0.1 eV lower (about 14% of a typical barrier) in 24, and that much higher in 11. Only 10 of the lower ones were converged saddles that lead to the products, and those were at most 0.5 eV lower.", "As a test of the program alone, VASP made r²SCAN+rVV10 single points on the same structures for 1099 steps of smaller fragments without spin. Its barriers differed from our DFT code's by a mean 0.004 eV (0.6% of their mean size), and by at most 0.03."], "outcome": "On the lowest proposed path DFT couldn't converge this step's saddle, so the barrier is only an estimate, which may be too high or too low. The top is no stationary point: DFT relaxed it with its reacting coordinates held where PET-MAD's path was highest, and with springs on any other bond within the adsorbate that was about to part. ", "reaction_energy_eV": {"rev-vdW-DF2": 0.42, "r²SCAN+rVV10": 0.39, "optB88-vdW": 0.39, "RPBE": 0.68, "range": "0.29 eV, 62% of their mean size (0.03 eV without RPBE)", "signs": "agree"}, "in_rev-vdW-DF2": {"apart": {"Ru(tmm)(CO)3*": "Ru to 4 Ru; C to 2 Ru (×3); O to 1 Ru; O to 2 Ru", "O*": "O to 3 Ru", "Ru(tmm)(CO)2*": "Ru to 4 Ru; C to 1 Ru (×3); C to 2 Ru; O to 2 Ru", "CO2*": "O to 1 Ru; C to 2 Ru; O to 2 Ru"}, "at_the_top": {"bonds_to_the_slab_Å": {"Ru1–Ru(s)": [2.69, 2.78, 2.79, 2.92], "C6–Ru(s)": [2.15, 2.4, 2.5], "C12–Ru(s)": [2.1, 2.27, 2.37], "O13–Ru(s)": [2.17], "C16–Ru(s)": [2.03, 2.49], "O18–Ru(s)": [1.98, 2.06]}, "own_bonds_Å": {"Ru1–C2": 2.21, "Ru1–C5": 2.25, "C2–C5": 1.44, "C5–C6": 1.5, "C6–H8": 1.15, "Ru1–C9": 2.26, "C5–C9": 1.43, "Ru1–C12": 2.03, "C12–O13": 1.25, "Ru1–C14": 1.91, "C14–O15": 1.15, "Ru1–C16": 2.35, "C16–O17": 1.22, "C16–O18": 1.78}, "bader_charge_e": -1.64, "bader_charges_e": {"Ru1": 0.61, "C2": -0.12, "C5": -0.05, "C6": -0.29, "C9": -0.12, "C12": 0.42, "O13": -1.07, "C14": 0.99, "O15": -1.1, "C16": 0.78, "O17": -1.1, "O18": -0.82}, "work_function_eV": {"clean": 5.2, "with_it": 4.99}, "d_band_centre_of_the_bonded_atoms_when_clean_eV": -1.37, "largest_move_of_a_slab_atom_Å": 0.14, "wavenumbers_cm-1": "453i 58 65 71 92 103 132 135 157 158 179 190 214 288 320 328 342 375 386 388 407 411 425 438 449 473 492 538 570 579 652 760 788 805 908 942 958 994 1045 1133 1239 1293 1331 1405 1430 1447 1507 2006 2480 2671 3020 3025 3108 3115"}}, "notes": ["Whatever has over nine atoms other than H is in a wider cell than the rest. Each energy is taken against its own cell's clean slab."], "run_times": ["a search for a fragment's poses with the learned potential PET-MAD (113 atoms): 3,097 s on 16 vCPUs (Intel Xeon).", "a search for a step's saddles with the learned potential PET-MAD (114 atoms): 3,015 s on 16 vCPUs (Intel Xeon).", "rev-vdW-DF2 search for a saddle and its ends in our DFT code, with the learned potential PET-MAD choosing the steps, 2 runs (114 atoms): 924 to 1,509 s each on 16 vCPUs (AMD EPYC).", "rev-vdW-DF2 relaxation of a slab in our DFT code (96 atoms): 107 s on 16 vCPUs (Intel Xeon).", "rev-vdW-DF2 single point on a slab in our DFT code, with a search for lower electronic states, 3 runs (96 to 114 atoms): 45 to 612 s each on 16 vCPUs (AMD EPYC, Intel Xeon).", "r²SCAN+rVV10 single point on a slab in our DFT code, with a search for lower electronic states, 2 runs (96 to 114 atoms): 417 to 422 s each on 16 vCPUs (AMD EPYC, Intel Xeon).", "optB88-vdW single point on a slab in our DFT code, with a search for lower electronic states, 2 runs (96 to 114 atoms): 58 to 93 s each on 16 vCPUs (AMD EPYC).", "RPBE single point on a slab in our DFT code, with a search for lower electronic states, 2 runs (96 to 114 atoms): 39 to 291 s each on 16 vCPUs (AMD EPYC, Intel Xeon).", "searches for saddles and their ends with a learned potential, and not DFT (114 atoms): 27 s on one shared H100.", "rev-vdW-DF2 force constants of an adsorbate by finite differences in our DFT code, 3 runs (114 atoms): 1,068 to 1,972 s each on 16 vCPUs (AMD EPYC, Intel Xeon)."]}